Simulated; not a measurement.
{"formula": "FeP4", "space_group": "C222_1", "property": "piezoelectric response", "method": {"name": "r²SCAN, from the Berry phases and stresses of strained cells, the Born charges and the vibrations at Γ, at 0 K", "program": "dft", "known_error": "In our tests of r²SCAN on three crystals like wurtzite, d₃₃ was 2 to 20% from the measured one, and a soft crystal's coefficients, or those whose electrons' and atoms' parts largely cancel, can be much further off."}, "notes": ["The coefficients are the independent ones of one domain, in Voigt's notation, with x along a and y in the plane of a and b. e is for a held strain, and d for a free crystal. Both change sign in the inverted crystal.", "The remaining notes are on the crystal's structure and ground state.", "A real form can lie above another if it is made at high pressure or temperature. DFT can also misrank two forms, as r²SCAN puts rutile above anatase, and hcp Co above bcc.", "r²SCAN puts the magnetic metals Cr, Fe and Co too low in energy beside many of their compounds, so one that has been made can seem unstable, most of all where that element is among its competing phases.", "The gap in r²SCAN is typically 20 to 30% too narrow, by our tests."], "caution": "The crystal's structure or ground state is in some doubt; see the notes after the results.", "values": {"largest_longitudinal_e_C_per_m2": 0.12, "largest_longitudinal_d_pC_per_N": 0.7, "largest_shear_d_pC_per_N": 2.9, "size_of_hydrostatic_d_pC_per_N": 0.0, "largest_longitudinal_g_mV_m_per_N": 3.6, "largest_thickness_coupling_k2_percent": 0.0, "largest_shear_thickness_coupling_k2_percent": 0.3, "largest_clamped_film_e31f_C_per_m2": 0.35, "largest_harvesting_figure_GPa": 0.62, "e_C_per_m2": {"e14": -0.14, "e25": -0.34, "e36": 0.17}, "d_pC_per_N": {"d14": -1.7, "d25": -2.9, "d36": 0.9}, "elastic_constants_GPa": {"C11": 373, "C12": 93.7, "C13": 32.8, "C22": 313, "C23": 16.5, "C33": 359, "C44": 83.1, "C55": 116, "C66": 185}}, "structure": {"cell": {"a": 4.989, "b": 10.205, "c": 5.53}, "sites": [["Fe", "4b", 0, 0.1736, 0.25], ["P", "8c", 0.1802, 0.1823, 0.6339], ["P", "8c", 0.2116, 0.4812, 0.6976]], "relaxed_in": "r²SCAN", "starting_structure": "a measured one from the Crystallography Open Database"}, "ground_state": {"method": "r²SCAN", "program": "dft", "energy_above_hull_meV_per_atom": 27, "magnetic_order": "none"}, "notes_on_the_results": {"notes": ["The longitudinal e is largest in size along (x, y, z) = (0.58, 0.58, 0.58), at −0.12 C/m². Of that, +0.03 comes from the electrons with the atoms held, and −0.15 from the atoms' shifts.", "A plate's most nearly longitudinal thickness vibration has a coupling k² of under 0.1%, however the plate is cut. A shear thickness vibration's k² is up to 0.3%, with the normal along (x, y, z) = (0.68, 0.73, 0.00). Its motion is along (x, y, z) = (0.00, 0.00, 1.00), with an e of 0.24 C/m² in size and a stiffness at zero field of 98.4 GPa. The static permittivity along that normal is 21.5.", "In a film that its substrate holds in the plane, the transverse coefficient e₃₁,f, which is the charge on its faces for a stretch in the plane, is up to 0.35 C/m² in size, with the film's normal along (x, y, z) = (0.19, 0.92, 0.33). With that normal, e₃₁,f is +0.35 C/m² for a stretch along (x, y, z) = (−0.67, −0.12, 0.73), against −0.27 for one across that. Of the +0.35, +0.17 comes from the electrons with the atoms held, and +0.18 from the atoms' shifts, to which the vibration at 364 cm⁻¹ (66% P and 34% Fe, by kinetic energy) gives +0.12. The harvesting figure e₃₁,f²/ε is up to 0.62 GPa, with the normal along (x, y, z) = (0.18, 0.94, 0.29), where the film's relative permittivity is 22.0.", "In size, the largest longitudinal d is 0.7 pC/N, along (x, y, z) = (0.58, 0.58, 0.58). The largest voltage coefficient g of a plate with electrodes on its faces, which is d over the free crystal's permittivity, both along its normal, is 3.6 mV m/N, along (x, y, z) = (0.59, 0.59, 0.56). The largest shear coefficient of any cut is 2.9 pC/N in size, with the field along b, and the shear in the plane normal to the field. The crystal isn't polar, so an equal pressure on all sides gives no polarisation.", "The remaining notes are on the crystal's structure and ground state.", "The crystal lies 27 meV per atom above another structure of this formula, a measured one (COD 1539808) in space group C2/c."]}, "run_times": {"this_property": ["r²SCAN DFPT Γ-point phonons, permittivity and Born charges with their ground state (10 atoms, 160 k-points, further k-points of its own for the field's response): 45 s on 16 vCPUs (AMD EPYC).", "r²SCAN single point with Berry-phase polarisation, 7 runs (10 atoms, 294 k-points): 20 to 27 s each on 4 vCPUs (AMD EPYC), summing to 2.9 min.", "Together these used 24 vCPU-minutes."]}}